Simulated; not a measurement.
{"formula": "CsGdMgSe3", "space_group": "Cmcm", "property": "orbital make-up of the electronic states", "method": {"name": "r²SCAN+rVV10, with Löwdin's projections of the states", "program": "our DFT code", "known_error": "In our tests on 61 crystals, our DFT code and VASP agreed within 0.05 eV on a centre and 1 point on a share nine times in ten, but another choice of orbitals often changes a share by 10 to 60% of itself, and typically moves a centre by 0.1 eV, or by 0.3 for an early metal's d and 0.7 for a metal's p."}, "notes": ["Our DFT code projects the states on free atoms' orbitals, made orthogonal by Löwdin's method, and our own script averages over energy, so counts and shares are approximate.", "A shell's centre is the mean energy of the middle 80% of its filled states, over all its element's atoms, and its marks are the means around their 10% and 90% points. Its count includes its share of the bonds, so a formally empty shell has one too.", "r²SCAN puts Gd's filled 4f states about 3 eV too high, and its empty ones too low.", "Energies are from the valence-band top, and states are counted down to −12 eV, or −17 for Cs 5p, Gd 5d and Se 4p. A shell may have gaps between its marks, so its centre is a mean and needn't be a level. Weight in a distant band can pull a mark far out, and the centre too.", "The shares of the highest filled and the lowest empty state are means over any states that are degenerate with them. Those within 0.3 eV can differ, since a flatter band nearby can outweigh that state.", "The rest of the states lies in shells that aren't named, such as most elements' outer s, or in no orbital, as between the atoms. Most metals' empty p shells aren't projected on, so their neighbours' counts and shares take in part of that weight.", "The empty d shell of Cs isn't projected on, so the other atoms' shares take in part of that weight.", "The d shell of Gd is wide enough to take in part of the neighbours' states, so its weight in the filled states can be too high.", "These states are calculated without spin–orbit coupling, which would split Cs 5p, Gd 4f and Se 4p.", "The remaining notes are on the crystal's structure and ground state.", "The gap in r²SCAN+rVV10 is typically 20 to 30% too narrow, by our tests.", "r²SCAN+rVV10 can choose the wrong magnetic order, or give one to a crystal that really has none."], "values": {"filled_shells": {"Cs 5p": {"electrons_per_atom": 6.0, "centre_eV": -7.69, "lower_mark_eV": -8.0, "upper_mark_eV": -7.5}, "Gd 5d": {"electrons_per_atom": 1.8, "centre_eV": null, "lower_mark_eV": null, "upper_mark_eV": -1.0}, "Gd 4f": {"electrons_per_atom": 7.1, "centre_eV": -4.26, "lower_mark_eV": -4.3, "upper_mark_eV": -4.2}, "Se 4p": {"electrons_per_atom": 5.0, "centre_eV": -1.44, "lower_mark_eV": -2.9, "upper_mark_eV": -0.4}}, "shares_within_0.3_eV_of_the_valence_band_top_percent": {"Se 4p": 93, "Gd 4f": 2, "Gd 5d": 1, "the rest": 3}, "shares_within_0.3_eV_of_the_conduction_band_bottom_percent": {"Gd 4f": 93, "Gd 5d": 4, "Se 4p": 1, "the rest": 2}, "shares_of_the_highest_filled_state_percent": {"Se 4p": 94, "Gd 4f": 4, "the rest": 2}, "shares_of_the_lowest_empty_state_percent": {"Gd 4f": 82, "Gd 5d": 12, "Se 4p": 1, "the rest": 5}}, "structure": {"cell": {"a": 4.265, "b": 15.756, "c": 11.214}, "sites": [["Cs", "4c", 0, 0.2608, 0.25], ["Gd", "4a", 0, 0, 0], ["Mg", "4c", 0, 0.5408, 0.25], ["Se", "4c", 0, 0.9468, 0.25], ["Se", "8f", 0, 0.3804, 0.5539]], "relaxed_in": "r²SCAN+rVV10", "starting_structure": "a calculated one from the Alexandria database"}, "ground_state": {"method": "r²SCAN+rVV10", "program": "our DFT code", "energy_above_hull_meV_per_atom": 14, "magnetic_order": "antiferromagnetic"}, "notes_on_the_results": {"notes": ["Part of Gd 5d lies far down, among the s bands, which pull its lower mark down to −10.9 eV, and can pull its centre too, which comes out at −2.68 eV, so neither is given as a value.", "The highest energy at which Cs 5p holds most of the states is −7.41 eV, and the next band begins 3.10 eV above that."]}, "run_times": {"this_property": ["Our DFT code, r²SCAN+rVV10 single point with density of states (24 atoms, 36 k-points, 245-point k-mesh for the density of states, spin-polarised): 2.2 min on 16 vCPUs (AMD EPYC)."]}}